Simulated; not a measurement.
{"formula": "YMnO3", "space_group": "P2_1/m", "property": "Bader charges", "method": {"name": "r²SCAN+U (U = 1.7 eV on Mn), with Bader's analysis of the density", "program": "our DFT code", "known_error": "In our tests on over 100 crystals, our DFT code's and VASP's mean charges of an element differed by 0.01 e in the median, and by about 0.3 e at most, in perchlorates, where our DFT code's match a calculation with all the electrons."}, "notes": ["Sites are numbered by element in the order of the structure's list, and are given only where an element's atoms differ by 0.05 e or more.", "A Bader charge is not an oxidation state: in a salt it's usually smaller, and in an alloy it also counts how the atoms share the space.", "Our own script averages the atoms' charges, and gives any maximum of the density on a bond between two like atoms of a non-metal or metalloid to those atoms.", "The remaining notes are on the crystal's structure and ground state.", "In our tests on oxides, the gap in r²SCAN with a U missed measured ones by 0.5 eV on average, and was about as often too wide as too narrow.", "r²SCAN+U can choose the wrong magnetic order, or give one to a crystal that really has none."], "values": {"mean_charges_e": {"Y": 2.25, "Mn": 1.78, "O": -1.34}, "charges_of_unlike_sites_e": {"O1": -1.38, "O2": -1.28, "O3": -1.37}, "mean_basin_volumes_Å3": {"Y": 12.2, "Mn": 9.9, "O": 13.8}}, "structure": {"cell": {"a": 5.792, "b": 3.716, "c": 6.079, "beta": 103.9}, "sites": [["Y", "2e", 0.0403, 0.25, 0.2543], ["Mn", "2e", 0.4932, 0.25, 0.716], ["O", "2e", 0.1579, 0.25, 0.6443], ["O", "2e", 0.4709, 0.25, 0.333], ["O", "2e", 0.8121, 0.25, 0.8939]], "relaxed_in": "r²SCAN+U (U = 1.7 eV on Mn)", "starting_structure": "a calculated one from the Alexandria database"}, "ground_state": {"method": "r²SCAN+U", "program": "our DFT code", "energy_above_hull_meV_per_atom": 41, "magnetic_order": "antiferromagnetic"}, "notes_on_the_results": {"notes": ["The remaining notes are on the crystal's structure and ground state.", "The crystal lies 41 meV per atom above another structure of this formula, a measured one (COD 2011820) in space group P6_3cm."]}, "run_times": {"this_property": ["Our DFT code, r²SCAN+U single point with Bader charges (10 atoms, 300 k-points, spin-polarised): 25 s on 16 vCPUs (AMD EPYC)."]}}